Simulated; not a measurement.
{"formula": "La2CeAu2Zn2Si4", "space_group": "Immm", "property": "Mössbauer parameters", "of": {"nucleus": "197Au"}, "method": {"name": "r²SCAN", "program": "dft", "known_error": "Those of linear gold(I) were 11 to 38% too small, and those of square-planar gold(III) up to 1.9 mm/s off, most of all where the measured one is near zero. These runs use the DFT code's usual PAW data, as the ground state did."}, "notes": ["The hyperfine field rests on the calculated magnetic order, leaves out its orbital and dipolar parts, which can be as large, and isn't given as a value. It has hardly been tested at this nucleus, and may be several times off.", "Spin–orbit coupling is left out, which can move the gradients at and beside Ce and Au. In our tests it moved some heavy elements' by next to nothing, and Bi's in Bi₂Se₃ by over half.", "The gradients are those of the magnetic state, whose order, uneven filling of the orbitals or slight distortion can give a site a gradient or an asymmetry that the structure's symmetry forbids.", "The line was fitted to shifts from −1.47 to +2.45 mm/s, so one outside that range may be further off.", "The remaining notes are on the crystal's structure and ground state.", "r²SCAN leaves the 4f electron of trivalent Ce at the Fermi level, which can make an insulator a metal. A partly filled 4f shell has several states in r²SCAN, and a calculation can end in one that is up to 0.1 eV per atom above the lowest.", "r²SCAN can give a metal moments that are too large, or that the real one lacks, and can choose the wrong order."], "caution": "The crystal's structure or ground state is in some doubt; see the notes after the results.", "values": {"sites": {"Au": {"isomer_shift_mm_per_s": null, "quadrupole_splitting_mm_per_s": 3.17, "Vzz_1e21_V_per_m2": 29.7, "asymmetry": 0.21, "Vzz_axis": "along a", "contact_hyperfine_field_T": null}}}, "structure": {"cell": {"a": 4.277, "b": 4.295, "c": 25.04}, "sites": [["La", "4i", 0, 0, 0.3518], ["Ce", "2b", 0, 0.5, 0.5], ["Au", "4i", 0, 0, 0.0954], ["Zn", "4j", 0.5, 0, 0.2499], ["Si", "4i", 0, 0, 0.1945], ["Si", "4j", 0.5, 0, 0.4527]], "relaxed_in": "r²SCAN", "starting_structure": "a calculated one from the Open Quantum Materials Database"}, "ground_state": {"method": "r²SCAN", "program": "dft", "energy_above_hull_meV_per_atom": 1, "magnetic_order": "ferromagnetic", "kind_of_order_is_decided_in_this_method": false}, "notes_on_the_results": {"notes": ["The parameters are for atoms at rest. Velocities are for the γ ray of 77.3 keV. The splitting has the sign of eQVzz, for the ground level's tabulated quadrupole moment Q of +547 mb (Stone, IAEA, INDC(NDS)-0833, 2021).", "At Au the isomer shift comes out as +4.56 mm/s.", "At Au the calculation gives a contact hyperfine field of −2.3 T, counted as positive along the crystal's net spin moment.", "The isomer shift is against a source in Pt, from the density at the nucleus by a straight line that is fitted to the measured shifts of 12 sites. It misses those by nearly a fifth of their range, so the shift isn't given as a value.", "The remaining notes are on the crystal's structure and ground state.", "The magnetic order is undecided, since the lowest states are too close to rank with confidence."]}, "run_times": {"this_property": ["r²SCAN single point with electric field gradients (22 atoms, 480 k-points, spin-polarised): 6.9 min on 16 vCPUs (Intel Xeon).", "r²SCAN single point with electric field gradients on a coarser k-mesh as a check (22 atoms, 225 k-points, spin-polarised): 8.8 min on 16 vCPUs (Intel Xeon).", "Together these used 4.2 vCPU-hours."]}}